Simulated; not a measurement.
{"formula": "C4H2Cl2N4O2", "space_group": "C2/c", "property": "point defect", "of": {"defect": "F on O's site", "site": ["O", "8f", 0.022, 0.1569, 0.0758]}, "method": {"name": "HSE06 supercell at one k-point, with the atoms held where r²SCAN+rVV10 left them after a search in PBEsol, and corrected for its size", "program": "VASP 6.6.1, with our DFT code for the band gap and the permittivities, and pydefect 0.10.1 for the correction"}, "notes": ["Charges from +3 to −1 were calculated, in a supercell of 112 atoms whose images lie 9.3 Å apart. There, at one mean-value k-point, away from Γ, VASP relaxed 17 defect structures with PBEsol, and then, with r²SCAN+rVV10, the best at each charge that the defect held. A relaxation stops, often at its first step in the second functional, once it is predicted to gain under 4 meV more in the first or 8 meV in the second, and that gain is counted. One that runs out of steps may have up to 50 meV left. The size correction (after Kumagai and Oba) uses a static permittivity of 2.9 to 4.5 by axis. Of two sites it is on the one that is lowest at a charge of +1, by 0.08 eV in PBEsol. Its other charges were started only there, and on another site its levels may differ.", "Only the nearest neighbours are listed, so longer bonds may be left out.", "The remaining notes are on the crystal's structure and ground state.", "In a crystal of molecules, the gap in r²SCAN+rVV10 was typically 35 to 45% narrower than by G₀W₀ in our tests."], "caution": "Some of these results are doubtful; see the notes after them.", "values": {"host_band_gap_eV": 3.5, "stable_charges": [1, 0, -1], "transition_levels": [{"charges": "+1/0", "above_valence_band_eV": 0.94, "below_conduction_band_eV": 2.56}, {"charges": "0/-1", "above_valence_band_eV": 2.16, "below_conduction_band_eV": 1.34}]}, "structure": {"cell": {"a": 17.511, "b": 6.495, "c": 13.884, "beta": 115.71}, "sites": [["C", "8f", 0.1128, 0.4314, 0.1173], ["C", "8f", 0.1426, 0.3839, 0.6735], ["C", "8f", 0.1639, 0.3381, 0.0718], ["C", "8f", 0.2523, 0.3869, 0.6317], ["H", "8f", 0.0979, 0.0745, 0.0115], ["H", "8f", 0.1874, 0.1211, 0.9858], ["O", "8f", 0.0212, 0.4501, 0.3926], ["O", "8f", 0.022, 0.1569, 0.0758], ["N", "8f", 0.0335, 0.3415, 0.1002], ["N", "8f", 0.148, 0.1618, 0.0195], ["N", "8f", 0.2132, 0.2932, 0.6827], ["N", "8f", 0.2334, 0.4405, 0.0784], ["Cl", "8f", 0.0934, 0.2628, 0.7404], ["Cl", "8f", 0.1593, 0.238, 0.3646]], "relaxed_in": "r²SCAN+rVV10", "starting_structure": "a measured one from the Crystallography Open Database"}, "ground_state": {"method": "r²SCAN+rVV10", "program": "our DFT code", "energy_above_hull_meV_per_atom": 369, "magnetic_order": "none"}, "notes_on_the_results": {"notes": ["VASP then ran HSE06 on three of the defect's structures and on the perfect cell, with the atoms held. Those are the states that were stable in r²SCAN or might become so, and the hybrid hasn't tested any other charge. The valence-band top is the perfect cell's highest level, moved by r²SCAN's step from its k-point to the true top, and the gap of 3.5 eV is HSE06's by our DFT code.", "As the Fermi level rises through the gap, the defect's charge goes from +1 to 0, then −1. (+1/0) lies 0.94 eV above the valence-band top and 2.56 eV below the conduction-band bottom. (0/−1) lies 2.16 eV above the valence-band top and 1.34 eV below the conduction-band bottom.", "Counting from the valence-band top, the study from r²SCAN+rVV10's energies, in the same gap, has (+1/0) at 0.90 eV; (0/−1) at 2.18 eV.", "At a charge of +1, it has 1 N at 1.47 Å, where O had 1 N at 1.24 Å. At a charge of 0, with one unpaired electron and 76% of the atoms' spin on one O and one N, it has 1 N at 1.64 Å and 1 H at 1.99 Å, where O had 1 N at 1.24 Å and 1 H at 1.97 Å, and lies 0.5 Å off the site. At a charge of −1, it has 2 H at 1.44 to 1.48 Å, where O had 1 N at 1.24 Å (of which 1 N is now 2.94 Å away), and lies 1.5 Å off the site, and one O atom has moved 1.0 Å away from the defect's site.", "At a charge of +1, HSE06 leaves a force of 1.1 eV/Å, net of any in the perfect cell, on an atom, so that state might gain up to some tenths of an eV by relaxing.", "HSE06 often makes so wide a gap too narrow, by a few tenths of an eV or, in the widest, by over 2 eV, so levels may lie further from one edge or both than is given, and one just inside the true gap may be missed.", "The remaining notes are on the crystal's structure and ground state.", "Its volume ends 7% smaller than in the measured structure from which it began. The calculation leaves out thermal and zero-point expansion."], "on_the_method": {"known_error": "Twenty donors' levels were 0.13 eV from measured ones on average, but the eight deeper than 0.1 eV were 0.3 off and the worst 1.2."}}, "run_times": {"this_property": ["Our DFT code, r²SCAN single point, 2 runs (56 atoms): 17 s (24 k-points) and 31 s (72 k-points) on 16 vCPUs (Intel Xeon).", "Our DFT code, r²SCAN single point with band energies, 4 runs (56 atoms): from 8 s (24 k-points, bands at 10 k-points) to 28 s (24 k-points, bands at 52 k-points) on 16 vCPUs, summing to 70 s.", "Our DFT code, HSE06 single point with band energies (56 atoms, 16 k-points, bands at 2 k-points): 7.0 min on 32 vCPUs (AMD EPYC).", "Our DFT code, r²SCAN DFPT Γ-point phonons, permittivity and Born charges with their ground state (56 atoms, 24 k-points, further k-points of its own for the field's response): 4.6 min on 16 vCPUs (Intel Xeon).", "pydefect, finite-size charge corrections, 18 runs: 2 to 4 s each on 4 vCPUs, summing to 45 s.", "Its runs, timed or not, include those on the perfect crystal, and the semilocal search for the defect's structures."]}}